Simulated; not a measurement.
{"formula": "IrAsSe", "space_group": "Pca2_1", "property": "orbital make-up of the electronic states", "method": {"name": "r²SCAN, with Löwdin's projections of the states", "program": "our DFT code", "known_error": "In our tests on 61 crystals, our DFT code and VASP agreed within 0.05 eV on a centre and 1 point on a share nine times in ten, but another choice of orbitals often changes a share by 10 to 60% of itself, and typically moves a centre by 0.1 eV, or by 0.3 for an early metal's d and 0.7 for a metal's p."}, "notes": ["Our DFT code projects the states on free atoms' orbitals, made orthogonal by Löwdin's method, and our own script averages over energy, so counts and shares are approximate.", "A shell's centre is the mean energy of the middle 80% of its filled states, over all its element's atoms, and its marks are the means around their 10% and 90% points. Its count includes its share of the bonds, so a formally empty shell has one too.", "Energies are from the valence-band top, and states are counted down to −12 eV, or −17 for As 4s, As 4p and Se 4p. A shell may have gaps between its marks, so its centre is a mean and needn't be a level. Weight in a distant band can pull a mark far out, and the centre too.", "The shares of the highest filled and the lowest empty state are means over any states that are degenerate with them. Those within 0.3 eV can differ, since a flatter band nearby can outweigh that state.", "The rest of the states lies in shells that aren't named, such as most elements' outer s, or in no orbital, as between the atoms. Most metals' empty p shells aren't projected on, so their neighbours' counts and shares take in part of that weight.", "These states are calculated without spin–orbit coupling, which would split Ir 5d and Se 4p.", "The remaining notes are on the crystal's structure and ground state.", "The gap in r²SCAN is typically 20 to 30% too narrow, by our tests."], "structure": {"cell": {"a": 5.971, "b": 5.987, "c": 5.964}, "sites": [["Ir", "4a", 0.006, 0.2434, 0], ["As", "4a", 0.12, 0.1269, 0.3774], ["Se", "4a", 0.1161, 0.6353, 0.113]], "relaxed_in": "r²SCAN", "starting_structure": "a calculated one from the Open Quantum Materials Database"}, "values": {"filled_shells": {"Ir 5d": {"electrons_per_atom": 7.9, "centre_eV": -2.42, "lower_mark_eV": -5.3, "upper_mark_eV": -0.8}, "As 4s": {"electrons_per_atom": 1.7, "centre_eV": -10.76, "lower_mark_eV": -13.3, "upper_mark_eV": -6.1}, "As 4p": {"electrons_per_atom": 3.3, "centre_eV": -3.5, "lower_mark_eV": -7.2, "upper_mark_eV": -0.7}, "Se 4p": {"electrons_per_atom": 4.3, "centre_eV": -3.82, "lower_mark_eV": -6.7, "upper_mark_eV": -0.7}}, "shares_within_0.3_eV_of_the_valence_band_top_percent": {"Se 4p": 36, "Ir 5d": 30, "As 4p": 28, "As 4s": 1, "the rest": 6}, "shares_within_0.3_eV_of_the_conduction_band_bottom_percent": {"Se 4p": 33, "Ir 5d": 28, "As 4p": 21, "As 4s": 8, "the rest": 9}, "shares_of_the_highest_filled_state_percent": {"Se 4p": 42, "As 4p": 32, "Ir 5d": 21, "the rest": 5}, "shares_of_the_lowest_empty_state_percent": {"Se 4p": 43, "As 4p": 26, "Ir 5d": 16, "As 4s": 6, "the rest": 9}}, "ground_state": {"method": "r²SCAN", "program": "our DFT code", "energy_above_hull_meV_per_atom": 0, "magnetic_order": "none"}, "run_times": {"this_property": ["Our DFT code, r²SCAN single point with density of states (12 atoms, 5×5×5 k-mesh, 10×10×10 k-mesh for the density of states): 64 s on 16 vCPUs (AMD EPYC)."]}}